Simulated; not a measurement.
{"formula": "In2AlAs3", "space_group": "I-4m2", "property": "Raman spectrum", "method": {"name": "harmonic modes at Γ, from force constants by displacements in r²SCAN+rVV10, and Born charges and Raman tensors by perturbation theory in r²SCAN, with Placzek's formula for a powder's areas at 532 nm and 300 K, off resonance", "program": "The DFT code, with our own scripts for the modes, their symmetries and their areas", "known_error": "In our tests on 40 insulators, half of 110 measured Raman lines were met within 1.4%, and nine in ten within 7%; the line of largest area was the one that is measured strongest in 8 of 10 crystals (whose spectra we took from memory), and no efficiency was set against a measured one."}, "notes": ["Strongest means of largest area. Widths aren't calculated, and a narrow line may stand taller.", "Only a few kinds of bond are examined in naming a mode's motion, so it may also stretch others."], "caution": "Some of these results are doubtful; see the notes after them.", "values": {"lines_allowed_by_symmetry": 10, "strongest_line_cm-1": 78, "strongest_line_percent_of_area": 22, "strongest_line_efficiency_1e-9_per_cm_per_sr": 1500, "total_efficiency_1e-9_per_cm_per_sr": 6700, "lines": [{"frequency_cm-1": 52, "symmetry": "E", "area_percent_of_strongest": 11, "kinetic_energy_and_motion": "In 68%, As 32%"}, {"frequency_cm-1": 78, "symmetry": "E", "area_percent_of_strongest": 100, "kinetic_energy_and_motion": "As 61%, Al 21%, In 19%"}, {"frequency_cm-1": 136, "symmetry": "A1", "area_percent_of_strongest": 46, "kinetic_energy_and_motion": "In 66%, As 34%"}, {"frequency_cm-1": 166, "symmetry": "B2", "area_percent_of_strongest": 4, "kinetic_energy_and_motion": "As 74%, In 17%"}, {"frequency_cm-1": 216, "symmetry": "E", "area_percent_of_strongest": 77, "kinetic_energy_and_motion": "As 69%, In 31%; stretches In–As"}, {"frequency_cm-1": 219, "symmetry": "E", "area_percent_of_strongest": 75, "kinetic_energy_and_motion": "As 65%, In 35%; stretches In–As"}, {"frequency_cm-1": 226, "symmetry": "A1", "area_percent_of_strongest": 31, "kinetic_energy_and_motion": "As 66%, In 34%; stretches In–As"}, {"frequency_cm-1": 227, "symmetry": "B2", "area_percent_of_strongest": 52, "kinetic_energy_and_motion": "As 65%, In 35%; stretches In–As"}, {"frequency_cm-1": 330, "symmetry": "E", "area_percent_of_strongest": 42, "kinetic_energy_and_motion": "Al 73%, As 27%; stretches Al–As"}, {"frequency_cm-1": 352, "symmetry": "B2", "area_percent_of_strongest": 10, "kinetic_energy_and_motion": "Al 86%; stretches Al–As"}], "optical_modes_by_where_symmetry_allows_them": {"Raman": "2A1", "Raman and infrared": "3B2 + 5E"}, "mean_electronic_permittivity": 10.56}, "structure": {"cell": {"a": 4.196, "c": 17.837}, "sites": [["In", "4e", 0, 0, 0.3374], ["Al", "2a", 0, 0, 0], ["As", "2c", 0, 0.5, 0.25], ["As", "4f", 0, 0.5, 0.5742]], "relaxed_in": "r²SCAN+rVV10", "starting_structure": "a calculated one, made by putting other elements into a structure from the Materials Project or the Crystallography Open Database and relaxing it with the learned potential PET-OMat"}, "ground_state": {"method": "r²SCAN+rVV10", "program": "dft", "energy_above_hull_meV_per_atom": 13, "magnetic_order": "none"}, "notes_on_the_results": {"notes": ["The line at 216 cm⁻¹ is 77% as strong as the strongest, so the calculation's error could make them change places.", "For the three strongest lines, the sites with at least 15% of the kinetic energy are: As2 (59%), Al (21%) and In (19%) in the E line at 78 cm⁻¹; As2 (67%) and In (31%) in the E line at 216 cm⁻¹; As1 (63%) and In (35%) in the E line at 219 cm⁻¹. An element's sites are numbered in the structure's order.", "With a least direct gap of only 0.83 eV in r²SCAN+rVV10, the Raman strengths are rough, and in our test a gap of 1.2 eV gave ZnO the wrong strongest line. They grow fast as a gap narrows, so any error in the gap shows in them, and a laser of 2.33 eV that is near the real gap, or above it, gives other strengths, by resonance.", "Polar modes are given at their transverse frequencies, with only the Raman area that is scattered within about 15 cm⁻¹ of those. Their longitudinal and oblique waves scatter at other frequencies, up to 362 cm⁻¹, and are left out of the lines, the total and the shares.", "A separate calculation of its harmonic spectrum, by frozen waves, found no imaginary mode at its own wavevectors.", "The remaining notes are on the crystal's structure and ground state.", "At its size, the gap in r²SCAN+rVV10 is typically 20 to 40% too narrow, by our tests, and can be under half the real one."]}, "run_times": {"this_property": ["r²SCAN+rVV10 finite-difference Γ-point phonons with their ground state (6 atoms, 144 k-points): 33 s on 16 vCPUs (AMD EPYC).", "r²SCAN DFPT permittivity and Born charges with their ground state (6 atoms, 144 k-points, 576-point k-mesh for the density and further k-points of its own for the field's response): 2.1 min on 4 vCPUs (AMD EPYC).", "r²SCAN DFPT Raman tensors and χ⁽²⁾ with their ground state (6 atoms, 64 k-points, 512-point k-mesh for the density and further k-points of its own for the field's response): 6.5 min on 16 vCPUs (AMD EPYC).", "Together these used 2.0 vCPU-hours."]}}